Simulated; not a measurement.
{"formula": "YPdAg", "space_group": "I4mm", "property": "electric field gradients and quadrupole couplings", "method": {"name": "r²SCAN", "program": "our DFT code", "known_error": "In our tests on 74 crystals, 83 quadrupole couplings of various elements lay typically 10% from the measured ones, and within 25% four times in five, though small ones can be far off."}, "notes": ["The gradients are for atoms at rest. Vzz is the tensor's principal value of largest size. A coupling is the size of eQVzz/h, for the isotope's tabulated quadrupole moment Q (Stone, IAEA, INDC(NDS)-0833, 2021).", "The gradient at Pd is what is left of large parts that cancel. In our repeats of gradients over 0.3 × 10²¹ V/m² that passed our other checks, our DFT code's and VASP's sizes differed by over a quarter at 3 of 36 sites of Pd and 12 of 55 of Pt."], "caution": "Some of these results are doubtful; see the notes after them.", "values": {"sites": {"Y": {"Vzz_1e21_V_per_m2": 0.42, "asymmetry": 0.0}, "Pd": {"Vzz_1e21_V_per_m2": -5.36, "asymmetry": 0.0, "Vzz_axis": "along c (along its bonds to Ag and Y)", "isotope": "105Pd", "quadrupole_coupling_size_MHz": 85.5, "highest_NQR_line_MHz": 25.6}, "Ag": {"Vzz_1e21_V_per_m2": -3.28, "asymmetry": 0.0}}}, "structure": {"cell": {"a": 3.642, "c": 9.114}, "sites": [["Y", "2a", 0, 0, 0], ["Pd", "2a", 0, 0, 0.3423], ["Ag", "2a", 0, 0, 0.6782]], "relaxed_in": "r²SCAN", "starting_structure": "a calculated one from the Alexandria database"}, "ground_state": {"method": "r²SCAN", "program": "our DFT code", "energy_above_hull_meV_per_atom": 56, "magnetic_order": "none"}, "notes_on_the_results": {"notes": ["By Löwdin's projections, Pd's d orbitals hold 9.40 electrons, and dxy + dx²−y² − (dxz + dyz)/2 − dz² is −0.01, with z along the axis of Vzz. These counts move charge from anions to cations, so they compare only between sites with like neighbours, and to about 0.03 electron. A positive imbalance makes Vzz more positive, but uneven p orbitals, which aren't counted, often outweigh it.", "At Y and Ag, a coarser mesh of k-points may change the gradient by up to a quarter, or by 0.04 × 10²¹ V/m² where it is small.", "The remaining notes are on the crystal's structure and ground state.", "The crystal lies 56 meV per atom above another structure of this formula, one from Alexandria in space group Cmcm."]}, "run_times": {"this_property": ["Our DFT code, r²SCAN single point with electric field gradients (3 atoms, 16,384 k-points): 32 s on 16 vCPUs (Intel Xeon).", "Our DFT code, r²SCAN single point with electric field gradients (3 atoms, 6,561 k-points): 18 s on 4 vCPUs (AMD EPYC).", "Our DFT code, r²SCAN single point (3 atoms, 3,888 k-points): 45 s on 4 vCPUs (Intel Xeon).", "Together these used 13 vCPU-minutes."]}}